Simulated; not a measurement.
{"formula": "YVO3", "space_group": "Imma", "property": "band gap", "method": {"name": "HSE06, without phonons or spin–orbit coupling", "program": "dft", "known_error": "In our tests on seven magnetic oxides of Ti or V, HSE06's gap was 0.9 to 2.2 eV wider than the measured one."}, "notes": ["Whether the gap is direct is judged in the zone of the magnetic cell, which is twice as large as the crystal's primitive cell and folds its bands.", "Excitations within a partly filled d shell can absorb light far below this gap.", "The remaining notes are on the crystal's structure and ground state.", "r²SCAN+U can choose the wrong magnetic order, or give one to a crystal that really has none.", "With a U, an order of the d orbitals can distort a crystal far more than it really does."], "values": {"band_gap_eV": 2.61, "gap_type": "indirect", "least_direct_gap_eV": 2.71, "sizes_of_the_largest_moments_within_atomic_spheres_μB": {"V": 1.5}}, "measured": ["Measured on YVO3 (perovskite, Pnma): band gap 1.7 eV (single crystal, RIXS at O K edge).", "Measured on YVO3 (orthorhombic perovskite, G-type spin and C-type orbital order, Pnma): band gap 1.5 eV (single crystal, 10 K, reflectivity with Kramers-Kronig analysis).", "Measured on YVO3 (orthorhombic distorted perovskite, Pnma): band gap 1.6 eV (single crystal, spectroscopic ellipsometry).", "Measured on YVO3 (low-temperature perovskite phase (below 75 K), Pnma): ordered moment 1.72 μB (single crystal, for V, neutron diffraction magnetic refinement)."], "structure": {"cell": {"a": 5.343, "b": 7.89, "c": 5.389}, "sites": [["Y", "4e", 0, 0.25, 0.4794], ["V", "4a", 0, 0, 0], ["O", "4e", 0, 0.25, 0.8857], ["O", "8g", 0.25, 0.0664, 0.25]], "relaxed_in": "r²SCAN+U (U = 1 eV on V)", "starting_structure": "a calculated one from the Open Quantum Materials Database"}, "ground_state": {"method": "r²SCAN+U", "program": "dft", "energy_above_hull_meV_per_atom": 60, "band_gap_eV": 1.16, "magnetic_order": "antiferromagnetic"}, "notes_on_the_results": {"notes": ["The remaining notes are on the crystal's structure and ground state.", "The crystal's relaxation began in space group R-3c with 10 atoms in the primitive cell, and didn't keep that symmetry.", "The crystal lies 60 meV per atom above another structure of this formula, a measured one (COD 1531189) in space group Pnma."]}, "run_times": {"this_property": ["HSE06 single point with band energies (20 atoms, 36 k-points, bands at 10 k-points, spin-polarised): 85 s on 16 vCPUs (AMD EPYC)."]}}